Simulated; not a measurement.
{"formula": "CsHg(NO3)Cl2", "space_group": "P6_3/mmc", "property": "electronic permittivity and Born charges", "method": {"name": "HSE06 perturbation theory, with the ions held, on the structure from r²SCAN", "program": "dft", "known_error": "In our tests of HSE06 on 19 crystals without moments, the electronic permittivity was typically 2% from the measured one, and at worst 35% too low."}, "notes": ["The indices and the reflectance, at normal incidence, hold well below the gap and above the vibrations, and the polarisability is by Clausius and Mossotti's relation. A single permittivity is a mean over directions, and the single index and the reflectance follow from the mean electronic permittivity. The principal indices are listed lowest first, and the birefringence is their spread.", "Tensors have x along a and y in the plane of a and b, and a Born tensor is that of the atom at its site's listed position, with a row for each direction of the field.", "The structure's stability wasn't tested in HSE06.", "The values leave out spin–orbit coupling.", "The remaining notes are on the crystal's structure and ground state.", "The gap in r²SCAN is typically 20 to 30% too narrow, by our tests."], "values": {"electronic_permittivity": 2.66, "refractive_index": 1.63, "principal_refractive_indices": [1.615, 1.615, 1.666], "birefringence": 0.05, "reflectance_below_the_gap": 0.058, "electronic_polarisability_Å3_per_formula_unit": 14.9, "electronic_permittivity_tensor": [[2.61, 0, 0], [0, 2.61, 0], [0, 0, 2.77]], "born_charges_e": [{"site": "Cs", "mean": 1.36, "tensor": [[1.49, 0, 0], [0, 1.49, 0], [0, 0, 1.1]]}, {"site": "Hg", "mean": 1.85, "tensor": [[1.58, 0, 0], [0, 1.58, 0], [0, 0, 2.39]]}, {"site": "N", "mean": 1.88, "tensor": [[2.69, 0, 0], [0, 2.69, 0], [0, 0, 0.26]]}, {"site": "Cl", "mean": -0.82, "tensor": [[-0.65, 0, 0], [0, -0.65, 0], [0, 0, -1.16]]}, {"site": "O", "mean": -1.15, "tensor": [[-1.02, 0, 0], [0, -1.95, 0], [0, 0, -0.48]]}]}, "measured": ["Measured: size of the birefringence 0.145 (at 546 nm)."], "structure": {"cell": {"a": 5.934, "c": 11.501}, "sites": [["Cs", "2a", 0, 0, 0], ["Hg", "2c", "1/3", "2/3", 0.25], ["N", "2d", "1/3", "2/3", 0.75], ["Cl", "4f", "1/3", "2/3", 0.0494], ["O", "6h", 0.7889, 0.5778, 0.25]], "relaxed_in": "r²SCAN", "starting_structure": "a calculated one from the Open Quantum Materials Database"}, "ground_state": {"method": "r²SCAN", "program": "dft", "energy_above_hull_meV_per_atom": 0, "magnetic_order": "none"}, "run_times": {"this_property": ["HSE06 single point (16 atoms, 18 k-points): 15 s on 16 vCPUs (AMD EPYC).", "HSE06 DFPT permittivity and Born charges with their ground state (16 atoms, 18 k-points, further k-points of its own for the field's response): 37 s on 32 vCPUs (AMD EPYC).", "Together these used 24 vCPU-minutes."]}}